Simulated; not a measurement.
{"formula": "Ni2RhPtGe2", "space_group": "P4mm", "property": "plasma frequency and Fermi velocity", "method": {"name": "r²SCAN", "program": "The DFT code and BoltzTraP2 26.3.1", "known_error": "In our tests on 28 metals, its plasma frequencies missed the measured ones by 13% in the median and were mostly too high, most of all in the magnets Fe and FeSn, at 1.7 and 2.6 times the measured."}, "notes": ["BoltzTraP2 interpolated the bands from 250 irreducible k-points. The sums over the Fermi surface are at 300 K, without spin–orbit coupling. The plasma frequency is Drude's, unscreened. All electrons are taken to have one mean free path λ, which isn't calculated. Correlations that make electrons heavier are left out."], "values": {"plasma_frequency_eV": 3.69, "rms_fermi_velocity_1e5_m_per_s": 4.2, "resistivity_times_mean_free_path_1e-16_ohm_m2": 16.1, "lowest_plasma_frequency_eV": 3.56, "highest_plasma_frequency_eV": 3.76, "resistivity_times_mean_free_path_along_best_axis_1e-16_ohm_m2": 15.9, "resistivity_times_mean_free_path_along_worst_axis_1e-16_ohm_m2": 16.1}, "structure": {"cell": {"a": 3.583, "c": 6.188}, "sites": [["Ni", "2c", 0.5, 0, 0], ["Rh", "1a", 0, 0, 0.3577], ["Pt", "1b", 0.5, 0.5, 0.6439], ["Ge", "1a", 0, 0, 0.748], ["Ge", "1b", 0.5, 0.5, 0.2497]], "relaxed_in": "r²SCAN", "starting_structure": "a calculated one from the Open Quantum Materials Database"}, "ground_state": {"method": "r²SCAN", "program": "dft", "energy_above_hull_meV_per_atom": 0, "magnetic_order": "none"}, "notes_on_the_results": {"notes": ["The plasma frequency is 3.76 eV in the ab plane and 3.56 along c, with a root mean square of 3.69. On their own k-mesh, these sums have 0.39 states per eV and atom at the Fermi level.", "The resistivity times λ is 16.1 × 10⁻¹⁶ Ω m² in the ab plane and 15.9 along c, with a harmonic mean of 16.1."]}, "run_times": {"this_property": ["r²SCAN single point with band energies, 3 runs (6 atoms, 576 k-points): from 20 s (bands at 105 k-points) to 29 s (bands at 320 k-points) on 4 vCPUs (AMD EPYC), summing to 73 s.", "BoltzTraP2, band interpolation and Boltzmann transport, 2 runs (6 atoms, 4 bands): 4 s (250 irreducible k-points) and 6 s (105 irreducible k-points) on 4 vCPUs (Intel Xeon).", "Together these used 5.5 vCPU-minutes."]}}